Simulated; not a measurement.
{"formula": "CaNb2O6", "space_group": "C2/m", "property": "electric field gradients and quadrupole couplings", "method": {"name": "r²SCAN", "program": "dft", "known_error": "In our tests on 74 crystals, 83 quadrupole couplings of various elements lay typically 10% from the measured ones, and within 25% four times in five, though small ones can be far off."}, "notes": ["The gradients are for atoms at rest. Vzz is the tensor's principal value of largest size. A coupling is the size of eQVzz/h, for the isotope's tabulated quadrupole moment Q (Stone, IAEA, INDC(NDS)-0833, 2021). A site's number counts its element's sites in the structure's order.", "The remaining notes are on the crystal's structure and ground state.", "In a wide-gap oxide of Ti, V, Nb, Ta, Mo or W, the gap in r²SCAN is typically 0 to 15% below the measured edge of absorption, by our tests."], "caution": "Some of these results are doubtful; see the notes after them.", "structure": {"cell": {"a": 9.989, "b": 3.816, "c": 7.229, "beta": 115.85}, "sites": [["Ca", "2a", 0, 0, 0], ["Nb", "4i", 0.18, 0, 0.6304], ["O", "4i", 0.0182, 0, 0.6888], ["O", "4i", 0.2993, 0, 0.432], ["O", "4i", 0.3377, 0, 0.8803]], "relaxed_in": "r²SCAN", "starting_structure": "a guess, made by putting other elements into another crystal's structure, and relaxing or resizing it with learned potentials"}, "values": {"sites": {"Ca": {"Vzz_1e21_V_per_m2": 3.14, "asymmetry": 0.07, "isotope": "43Ca", "quadrupole_coupling_size_MHz": 3.1, "highest_NQR_line_MHz": 0.663}, "Nb": {"Vzz_1e21_V_per_m2": -4.22, "asymmetry": 0.68, "Vzz_axis": "at 40° to its shortest bond (to O)", "isotope": "93Nb", "quadrupole_coupling_size_MHz": 32.6, "highest_NQR_line_MHz": 5.23}, "O1": {"Vzz_1e21_V_per_m2": 1.49, "asymmetry": 0.4, "isotope": "17O", "quadrupole_coupling_size_MHz": 0.92, "highest_NQR_line_MHz": 0.268}, "O2": {"Vzz_1e21_V_per_m2": -3.36, "asymmetry": 0.94, "isotope": "17O", "quadrupole_coupling_size_MHz": 2.08, "highest_NQR_line_MHz": 0.555}, "O3": {"Vzz_1e21_V_per_m2": -2.2, "asymmetry": 0.67, "isotope": "17O", "quadrupole_coupling_size_MHz": 1.36, "highest_NQR_line_MHz": 0.38}}}, "ground_state": {"method": "r²SCAN", "program": "dft", "energy_above_hull_meV_per_atom": 16, "magnetic_order": "none"}, "notes_on_the_results": {"notes": ["By Löwdin's projections, Nb's d orbitals hold 3.07 electrons, and dxy + dx²−y² − (dxz + dyz)/2 − dz² is −0.14, with z along the axis of Vzz. These counts move charge from anions to cations, so they compare only between sites with like neighbours, and to about 0.03 electron. A positive imbalance makes Vzz more positive, but uneven p orbitals, which aren't counted, often outweigh it.", "Where the asymmetry is near 1, Vzz's sign and axis say little.", "The remaining notes are on the crystal's structure and ground state.", "The crystal's relaxation moved far from the starting structure.", "The crystal lies 16 meV per atom above another structure of this formula, a measured one (COD 9000191) in space group Pbcn."]}, "run_times": {"this_property": ["r²SCAN single point with electric field gradients (9 atoms, 375 k-points): 14 s on 4 vCPUs (AMD EPYC).", "r²SCAN single point (9 atoms, 375 k-points): 17 s on 4 vCPUs (AMD EPYC).", "Together these used 2.1 vCPU-minutes."]}}